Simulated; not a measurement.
{"formula": "GaNb3O9", "space_group": "Pmc2_1", "property": "effective masses", "method": {"name": "r²SCAN without spin–orbit coupling or phonons, as the bare bands' conductivity masses, averaged over each edge's carriers at 300 K", "program": "The DFT code and BoltzTraP2 26.3.1", "known_error": "In our tests against HSE06 with spin–orbit coupling, r²SCAN's mean masses were 8% off for the electrons of 12 semiconductors and 13% off for the holes of nine, which were mostly too light."}, "notes": ["A carrier's mass is the harmonic mean over directions.", "The distance to the next band is the least at one k-point, among the states within 0.1 eV of the edge.", "Coordinates of k are in the reciprocal axes of the conventional cell.", "The remaining notes are on the crystal's structure and ground state.", "In a wide-gap oxide of Ti, V, Nb, Ta, Mo or W, the gap in r²SCAN is typically 0 to 15% below the measured edge of absorption, by our tests."], "values": {"electron_mass_mₑ": 1.5, "electron_masses_by_direction_mₑ": {"along b": 0.62, "along a": 2.9, "along c": 15}, "electron_density_of_states_mass_mₑ": 2.9, "effective_density_of_conduction_states_at_300_K_per_cm3": 1.3e+20, "conduction_bottom_at": "Γ", "distance_to_the_next_conduction_band_eV": 0.0, "hole_mass_mₑ": 2.6, "hole_masses_by_direction_mₑ": {"along a": 1.8, "along b": 2.0, "along c": 12}, "hole_density_of_states_mass_mₑ": 5.2, "effective_density_of_valence_states_at_300_K_per_cm3": 3e+20, "valence_top_at": "zone-boundary point k = (0, 0, 0.5)", "distance_to_the_next_valence_band_eV": 0.0}, "structure": {"cell": {"a": 8.649, "b": 4.851, "c": 7.482}, "sites": [["Ga", "2a", 0, 0.0274, 0], ["Nb", "2b", 0.5, 0.0114, 0.1856], ["Nb", "4c", 0.1914, 0.488, 0.7612], ["O", "2a", 0, 0.2435, 0.3108], ["O", "2a", 0, 0.2571, 0.6676], ["O", "2b", 0.5, 0.1556, 0.9682], ["O", "4c", 0.1582, 0.3023, 0.9905], ["O", "4c", 0.3234, 0.2374, 0.6535], ["O", "4c", 0.3394, 0.2557, 0.3012]], "relaxed_in": "r²SCAN", "starting_structure": "a calculated one from the Open Quantum Materials Database"}, "ground_state": {"method": "r²SCAN", "program": "dft", "energy_above_hull_meV_per_atom": 90, "magnetic_order": "none"}, "notes_on_the_results": {"notes": ["Two bands meet at the valence top.", "The remaining notes are on the crystal's structure and ground state.", "The crystal's relaxation began in space group P2_1 with 26 atoms in the primitive cell, and ended within 0.03 Å of the higher symmetry of space group Pmc2_1."]}, "run_times": {"this_property": ["r²SCAN single point with band energies, 5 runs (26 atoms, 36 k-points): from 18 s (bands at 58 k-points) to 54 s (bands at 320 k-points) on 16 vCPUs (AMD EPYC), summing to 3.6 min.", "r²SCAN single point with band energies (26 atoms, 36 k-points, bands at 1 k-point): 24 s on 4 vCPUs (AMD EPYC).", "BoltzTraP2, band interpolation and Boltzmann transport (26 atoms, 10 bands, 557 irreducible k-points): 9 s on 4 vCPUs (AMD EPYC).", "Together these used 60 vCPU-minutes."]}}